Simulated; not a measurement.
{"title": "Infrared bands before and after a step. Ligand exchange on a hydrogen-ended face, on diamond(111), with one H on each top C atom: HfCl₄ binds at C–H and loses Cl as HCl", "sort": "ligand exchange on a hydrogen-ended face", "process": "Steps of this sort occur in a precursor's half-cycle of atomic layer deposition. These molecules and this surface are one of many combinations that were calculated for comparison, and need not be a working process.", "equation": "C–H* + HfCl₄ → C–HfCl₃* + HCl", "notation": "A star marks what is bound to the surface.", "surface": "diamond(111), with one H on each top C atom", "molecules": ["HfCl₄, hafnium tetrachloride", "HCl, hydrogen chloride"], "series": [{"series": "on several surfaces: HfCl₄ binds at X–H and loses Cl as HCl", "what_changes": "the surface", "here": "diamond(111), with one H on each top C atom"}, {"series": "on diamond(111), with one H on each top C atom: MCl₄ binds at C–H and loses Cl as HCl", "what_changes": "the central atom M", "here": "Hf"}, {"series": "on diamond(111), with one H on each top C atom: HfL₄ binds at C–H and loses L as HL", "what_changes": "the ligand L", "here": "Cl"}], "method": {"structures": "The slab was cut from the bulk crystal, with 3 bilayers and an H-capped back. The lowest bilayer and its H are held. The cell has r²SCAN+rVV10's own lattice constants. A learned potential (or in a few steps a rule) proposed the step's product, and r²SCAN+rVV10 in our DFT code relaxed it and the surface before the step. Lower forms may exist. The periodic cell is 10.06 by 10.06 Å at 120°, with about 10 Å of vacuum along z. For this record each method relaxed all but the 48 held atoms again, in that same cell, by our quasi-Newton optimiser on VASP's forces, to 0.015 eV/Å unless a doubt says otherwise.", "dft": "Plane-wave PAW DFT in VASP 6.6.1, with a cutoff of 520 eV, a 2×2 mesh of k-points shifted from Γ by 0.5 and 0.5 of a step, Gaussian smearing of 0.01 eV, a dipole correction, and no spin unless a note says so. A value is r²SCAN+rVV10's unless it names another method.", "vibrations": "Each method's force constants are from central differences of its forces, at ±0.03 Å, or ±0.015 Å for an H on C, N, O, F or another H. Only the atoms whose positions are listed move: the added and the reacting groups, some other groups whose bond to H the step stretches, shortens or turns, and some of the atoms that hold them. The others are held in place, and atoms that a translation of the slab relates share their constants.", "bands": "A band gathers nearby modes with one assignment, and gives their summed intensity and their mean wavenumber, weighted by the intensities of r²SCAN+rVV10's modes. Another method's modes, and those with every moving H replaced by D, are matched by overlap, and left out where that is poor. Modes under 300 cm⁻¹ aren't given, nor the slab's own, nor most that are dark because like groups move out of phase. A band's coupling is the kinetic energy that the held neighbours would have as free masses, as a share of its own. It's stated from 4%, where the band is less sure, and the band is left out from 8%, or from 30% for a ligand's own motion. Some that are given still lie among the slab's own phonons, and would mix with them.", "assignments": "Our code makes the assignments, by each bond's share of the potential energy and the bends' kinetic energies. Shares are rough for bends, and for bonds in a ring or a bridge, so a name with a share under half is unsure too. “On” lists a group's bonded neighbours, and a dash says nothing of a bond's order. Symmetric and antisymmetric compare a bridge's bonds to like atoms, and otherwise the like bonds of the atom that is named first. A force constant is the Cartesian one between the bond's two atoms, along the bond, and not a valence one.", "intensities": "An intensity is the usual double-harmonic one, per mole of cells, for only the named directions of the field. The normal one is from the slope of the whole cell's dipole, so it includes the slab's screening, and is that for a field in the vacuum. That slope is found from the forces in fields of ±0.1 V/Å. The in-plane one sums both directions, from PBEsol's Born charges by perturbation theory, with no dipole correction. These are rough on so few k-points, and what their sum misses zero by is taken off the slab's own heavy atoms. ", "anharmonicity": "“With anharmonicity” is an estimate for stretches of H, which takes each bond as a Morse oscillator whose exponent is from DFT's forces at ±0.06 Å, with one exponent for all of a carbon's H. It's rough for hydrogen-bonded groups."}, "known_errors": ["Against 31 measured bands of groups on semiconductors, r²SCAN+rVV10's wavenumbers (with anharmonicity for stretches of H, and otherwise harmonic) are a median 0.6% off, or 12 cm⁻¹, with 12 too high. 30 are within 6%, and the worst is 7% off. Of 23 differences of 20 cm⁻¹ or more between like bands, 23 have the right sign, and their median error is 30%. That passed our marks, which were a median of 2.5%, nine in ten within 6%, four signs in five, and differences to 50%.", "Intensities weren't checked on surfaces. In 21 measured bands of 8 small gases, r²SCAN+rVV10's are a median 18% off, and lie between 0.7 and 1.6 times the measured ones, which are themselves unsure by 10 to 20%.", "On 10 structures, letting one more shell of atoms move moved the bands above 1200 cm⁻¹ by a median of under 0.1% (at most 0.9%), and moved or split the lower ones by a median 0.7% (at most 7.4%). The former's intensities of over 10 km/mol changed by a median of under 1% (at most 87%).", "On 10 structures, a cutoff of 800 eV with finer grids (or on a metal a finer k-mesh and semicore shells) moved the bands above 1200 cm⁻¹ by a median 0.4% (at most 0.9%), and moved or split the lower ones by a median 0.2% (at most 2.1%). The former's intensities of over 10 km/mol changed by a median 3% (at most 25%).", "Wavenumbers are unscaled, and are for this one structure at rest, with its periodic images moving in phase. Overtones, Fermi resonances, line widths, temperature, other conformers and sites, and coupling to groups that are held are all left out."], "before_the_step": {"moving_atoms": "CH", "modes_given": "3 of 6", "bands": [{"assignment": "C–H stretch of CH on three C", "at": "C95", "modes": 1, "harmonic_per_cm": {"r²SCAN+rVV10": 2920, "rev-vdW-DF2": 2838, "PBEsol": 2860}, "with_anharmonicity_per_cm": 2784, "harmonic_with_D_per_cm": 2147, "normal_intensity_km_per_mol": {"r²SCAN+rVV10": 15, "rev-vdW-DF2": 13, "PBEsol": 13}, "in_plane_intensity_km_per_mol": {"PBEsol": 0.0}, "bond_Å": {"r²SCAN+rVV10": 1.106, "rev-vdW-DF2": 1.115, "PBEsol": 1.116}, "force_constant_eV_per_Å2": 26.5}, {"assignment": "bend of CH on three C", "at": "C95", "modes": 2, "harmonic_per_cm": {"r²SCAN+rVV10": 1263, "rev-vdW-DF2": 1230, "PBEsol": 1208}, "harmonic_with_D_per_cm": 1068, "normal_intensity_km_per_mol": {"r²SCAN+rVV10": 0.0, "rev-vdW-DF2": 0.0, "PBEsol": 0.0}, "in_plane_intensity_km_per_mol": {"PBEsol": 0.6}}], "agreement": "rev-vdW-DF2's wavenumbers lie a mean 2.7% below r²SCAN+rVV10's. PBEsol's wavenumbers lie a mean 3.2% below r²SCAN+rVV10's.", "positions_Å": "C95 1.26 0.73 10.45; H127 1.26 0.73 11.56"}, "after_the_step": {"moving_atoms": "HfCCl₃", "modes_given": "3 of 15", "bands": [{"assignment": "symmetric Hf–Cl stretch of Cl on Hf", "at": "Cl130 Cl132 Cl133", "coupling_percent": 5, "modes": 1, "harmonic_per_cm": {"r²SCAN+rVV10": 377, "rev-vdW-DF2": 367, "PBEsol": 373}, "normal_intensity_km_per_mol": {"r²SCAN+rVV10": 18, "rev-vdW-DF2": 16, "PBEsol": 17}, "in_plane_intensity_km_per_mol": {"PBEsol": 1.0}, "bond_Å": {"r²SCAN+rVV10": 2.322, "rev-vdW-DF2": 2.33, "PBEsol": 2.316}, "force_constant_eV_per_Å2": 14.8}, {"assignment": "antisymmetric Hf–Cl stretch of Cl on Hf", "at": "Cl130 Cl132 Cl133", "modes": 2, "harmonic_per_cm": {"r²SCAN+rVV10": 372, "rev-vdW-DF2": 363, "PBEsol": 369}, "normal_intensity_km_per_mol": {"r²SCAN+rVV10": 0.0, "rev-vdW-DF2": 0.3, "PBEsol": 0.2}, "in_plane_intensity_km_per_mol": {"PBEsol": 200}, "bond_Å": {"r²SCAN+rVV10": 2.322, "rev-vdW-DF2": 2.33, "PBEsol": 2.316}, "force_constant_eV_per_Å2": 14.8}], "agreement": "rev-vdW-DF2's wavenumbers lie a mean 2.5% below r²SCAN+rVV10's. PBEsol's wavenumbers lie a mean 0.9% below r²SCAN+rVV10's.", "positions_Å": "C95 1.26 0.73 10.53; Hf129 1.26 0.71 12.84; Cl130 3.07 1.76 13.86; Cl132 1.26 -1.37 13.86; Cl133 -0.55 1.76 13.86"}, "difference_spectrum": {"about": "r²SCAN+rVV10's harmonic spectrum of the moving groups alone, after the step less before, for a field along the normal, with Gaussian lines 20 cm⁻¹ wide at half height. These are its largest peaks above 980 cm⁻¹ that come from the bands given, each as the km/mol of one line of the same height. A band that only shifts makes a loss beside a gain, though one of the two can be too low or too weak to be listed. Gases aren't included. Nor are any groups that were held, whose intensities can change by as much or more, as an adsorbate screens or turns them.", "peaks": [{"per_cm": 2920, "loss": 15, "mostly": "C–H stretch of CH on three C"}], "held_groups": "By PBEsol's forces in fields of ±0.1 V/Å, and with each bond as a local mode, the held bonds' stretches' summed normal intensity goes from 191 to 110 km/mol for 15 C–H."}, "run_times": ["r²SCAN+rVV10 relaxation in VASP, after a rough warm-up in PBEsol, 2 runs (128 to 131 atoms): 664 to 728 s each on 32 vCPUs (AMD EPYC).", "r²SCAN+rVV10 force constants and dipole derivatives by finite differences in VASP, after a rough warm-up in PBEsol, 3 runs (128 to 131 atoms): 1,765 to 5,833 s each on 32 vCPUs (AMD EPYC).", "r²SCAN+rVV10 forces in two fields along the normal in VASP, after a rough warm-up in PBEsol, 2 runs (128 to 131 atoms): 583 to 597 s each on 32 vCPUs (AMD EPYC, Intel Xeon).", "rev-vdW-DF2 relaxation in VASP, after a rough warm-up in PBEsol, 2 runs (128 to 131 atoms): 688 to 693 s each on 16 vCPUs (AMD EPYC).", "rev-vdW-DF2 force constants and dipole derivatives by finite differences in VASP, after a rough warm-up in PBEsol, 2 runs (128 to 131 atoms): 2,202 to 4,888 s each on 16 vCPUs (AMD EPYC).", "rev-vdW-DF2 forces in two fields along the normal in VASP, after a rough warm-up in PBEsol, 2 runs (128 to 131 atoms): 566 to 684 s each on 16 vCPUs (AMD EPYC).", "PBEsol relaxation in VASP, after a rough warm-up in PBEsol, 2 runs (128 to 131 atoms): 363 to 811 s each on 16 vCPUs (AMD EPYC, Intel Xeon).", "PBEsol force constants and dipole derivatives by finite differences in VASP, after a rough warm-up in PBEsol, 2 runs (128 to 131 atoms): 1,325 to 4,033 s each on 16 vCPUs (AMD EPYC).", "PBEsol Born charges by perturbation theory in VASP, after a rough warm-up in PBEsol, 2 runs (128 to 131 atoms): 1,816 to 3,449 s each on 16 vCPUs (AMD EPYC, Intel Xeon).", "PBEsol forces in two fields along the normal in VASP, after a rough warm-up in PBEsol, 2 runs (128 to 131 atoms): 400 to 778 s each on 16 vCPUs (AMD EPYC, Intel Xeon)."]}